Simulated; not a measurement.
{"formula": "Fe2RhPt6", "space_group": "C2/m", "property": "magnetic ground state among collinear orders", "method": {"name": "r²SCAN", "program": "dft", "known_error": "On metals of V to Ni other than oxides and halides in our tests, it told rightly whether a magnet has a net moment or is an antiferromagnet in 82 of 96, made strong magnets' net moments 14% too large on average, and gave moments to 13 of 22 that have no magnetic order. Its competing phases and elements may have used any of our builds. Put on one zero, their energies agreed within 0.13 meV per atom in nine of ten, but about one magnetic run in fifty ended in another state."}, "notes": ["The moments are spins alone, and a site's is that within a sphere whose radius is about 0.4 of its atom's shortest bond.", "A label such as Pt1 counts that element's sites, in the structure's order.", "The values with spin–orbit coupling rest on a further run, with no atom moved and the spins started along c. All the others leave it out.", "Moments that are too large can reverse the polarisation's sign, as they do in iron.", "r²SCAN puts the magnetic metals Cr, Fe and Co too low in energy beside many of their compounds, so one that has been made can seem unstable, most of all where that element is among its competing phases.", "In our tests r²SCAN made most magnetic metals' net moments too large, a few by over half. A weak moment can be several times too large, and even a large one may not be real."], "caution": "Some of these results are doubtful; see the notes after them.", "values": {"magnetic_order": "ferromagnetic", "kind_of_order_is_decided_in_this_method": true, "net_moment_μB_per_formula_unit": 9.23, "magnetisation_T": 0.82, "site_moments_μB": {"Fe": 3.4, "Rh": 0.6, "Pt1": 0.4, "Pt2": 0.36, "Pt3": 0.29}, "spin_polarisation_at_fermi_level_percent": -10, "with_spin_orbit": {"sizes_of_spin_moments_μB": {"Fe": 3.38, "Rh": 0.6, "Pt": 0.33}, "net_spin_moment_μB_per_formula_unit": 9.03}, "without_it_on_the_same_k_points": {"sizes_of_spin_moments_μB": {"Fe": 3.4, "Rh": 0.63, "Pt": 0.36}, "net_spin_moment_μB_per_formula_unit": 9.31}, "list_of_orders": [{"order": "parallel spins", "energy_meV_per_magnetic_atom": 0}, {"order": "spins opposed in none of the Fe–Fe pairs at 2.67 Å, none at 2.85 Å and half at 7.14 Å", "energy_meV_per_magnetic_atom": 6.3}, {"order": "spins opposed in none of the Fe–Fe pairs at 2.67 Å, none at 2.85 Å and all at 7.14 Å", "energy_meV_per_magnetic_atom": 15.1}, {"order": "spins opposed in all of the Fe–Fe pairs at 2.67 Å, all at 2.85 Å and none at 7.14 Å", "energy_meV_per_magnetic_atom": 68}]}, "structure": {"cell": {"a": 8.729, "b": 3.884, "c": 8.224, "beta": 109.68}, "sites": [["Fe", "4i", 0.3375, 0, 0.4395], ["Rh", "2a", 0, 0, 0], ["Pt", "4i", 0.013, 0, 0.3427], ["Pt", "4i", 0.322, 0, 0.7614], ["Pt", "4i", 0.3351, 0, 0.1127]], "relaxed_in": "r²SCAN", "starting_structure": "a calculated one from the Alexandria database"}, "ground_state": {"method": "r²SCAN", "program": "dft", "energy_above_hull_meV_per_atom": 64}, "notes_on_the_results": {"notes": ["By their coarse meshes of k-points, the list's energies can be several meV off.", "The polarisation is averaged over about 0.1 eV, and is negative since it favours the minority spin.", "This is the lowest state found from 13 collinear starts. The list's distances and energies, per Fe, are from rougher runs with fewer k-points, on the structure relaxed from parallel spins. With the two compared states relaxed and with the full k-points, the best other state of short period (spins opposed in none of the pairs at 2.67 Å, none at 2.85 Å and all at 7.14 Å) lies 17.8 meV per Fe higher. An order that turns over less often, as with two layers up and two down, or unevenly, as with one spin in four, lies closer to parallel spins, at +7.1 meV per Fe with the full k-points, but isn't counted as the best other state. The list leaves out further states, from +68 up."]}}